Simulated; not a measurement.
{"formula": "Nb2CAs", "space_group": "P6_3/mmc", "property": "sound speeds, the Debye temperature, and rough estimates of the thermal conductivity", "method": {"name": "Christoffel's equation for sound, starting from the crystal as relaxed in revTPSS", "program": "VASP 6.6.1", "run_in": "revTPSS", "by_quantity": ["Debye temperature, longitudinal speed of sound, transverse speed of sound: revTPSS, from the elastic constants"], "in_general": "The elastic constants, from strained cells in the ground state's own method, give the speeds and the Debye temperature. Cahill's model gives the conductivity of a glass, and Slack's formula a rough one for the crystal, with no scattering calculated and the anharmonicity guessed from Poisson's ratio. In our test on 51 measured crystals, with r²SCAN's elastic constants, Slack's was typically off by a factor of 2.6, either way. The ground state's own program gives the stresses. Our own scripts fit the elastic constants to them, and apply the published formulas."}, "values": {"longitudinal_sound_speed_of_a_polycrystal_in_km/s": 6.98, "shear_sound_speed_of_a_polycrystal_in_km/s": 4.02, "Debye_mean_of_the_sound_speeds_in_km/s": 4.42, "highest_sound_speed_in_any_direction_in_km/s": 7.45, "lowest_sound_speed_in_any_direction_in_km/s": 3.33, "acoustic_impedance_of_a_polycrystal_in_MRayl": 55.8, "Debye_temperature_from_the_elastic_constants_in_K": 544, "least_lattice_thermal_conductivity_at_300_K_by_Cahill's_model_in_W/(m_K)": 1.17, "lattice_thermal_conductivity_at_300_K_by_Slack's_formula_in_W/(m_K)": null}, "structure": {"cell": {"a": 3.311, "c": 11.934}, "sites": [["Nb", "4f", "1/3", "2/3", 0.5946], ["C", "2a", 0, 0, 0], ["As", "2c", "1/3", "2/3", 0.25]], "relaxed_in": "revTPSS", "starting_structure": "a calculated one from the Materials Project"}, "notes_on_the_results": {"notes": ["Sound, from the elastic constants by VASP's revTPSS: in a polycrystal 6.98 km/s lengthwise and 4.02 in shear, from a bulk modulus of 218 GPa, a shear modulus of 129 GPa and a density of 8.00 g/cm³. Its acoustic impedance is 55.8 MRayl.", "The three waves' speeds in km/s are 6.60, 4.78 and 3.82 along a; 6.64, 4.78 and 4.78 along c. Over all directions they range from 3.33 to 7.45.", "Debye temperature: 544 K, from a mean speed of 4.42 km/s, which is over the single crystal's directions and weights the slowest waves most.", "Cahill's model gives 1.17 W/(m K) at 300 K for the conductivity that its lattice would have as a glass, which is roughly the least that it could have.", "In revTPSS it is a metal, whose electrons carry and scatter heat, so Slack's estimate is left out."]}, "run_times": {"this_calculation": ["The learned potential PET-OMat, finite-difference Hessian to precondition DFT's relaxation, 4 runs (8 atoms): 11 to 12 s each on 4 vCPUs (AMD EPYC), summing to 46 s.", "VASP, revTPSS relaxation in a fixed cell for the elastic constants, 2 runs (8 atoms, 2,400 k-points, 3 steps): 5.2 to 8.3 min each on 16 vCPUs.", "VASP, revTPSS relaxation in a fixed cell for the elastic constants, 2 runs (8 atoms, 2,400 k-points, 4 steps): 16 to 27 min each on 32 vCPUs (AMD EPYC).", "Together these used 26 vCPU-hours."]}}